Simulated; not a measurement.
{"formula": "Ca2RhSbO6", "space_group": "P2_1/c", "property": "spin–orbit splittings at the band edges", "method": {"name": "r²SCAN with spin–orbit coupling", "program": "dft", "known_error": "In our tests on 11 semiconductors with no atom heavier than tellurium, r²SCAN's split-off energies were typically 5% under the measured ones (in Carrier and Wei, arXiv:cond-mat/0403409), while its gaps are usually too narrow, and its spin splittings have had only one test against measurement (Sakano et al., arXiv:1205.3005)."}, "notes": ["The bands, and so the gap, were made self-consistent with spin–orbit coupling, with no atom moved.", "The crystal has an inversion, which with time reversal keeps every level twofold, so no band's spins are split.", "Coordinates of k are in the reciprocal axes of the conventional cell.", "The remaining notes are on the crystal's structure and ground state.", "In our tests on compounds of Rh, Ir, Pd, Pt or Au with oxygen or a halogen, the gap in r²SCAN was typically 30 to 50% narrower than HSE06's, which may itself be too wide."], "values": {"r²SCAN_gap_without_the_coupling_eV": 1.26, "r²SCAN_gap_with_the_coupling_eV": 1.22, "valence_top_at": "zone-boundary point k = (0.5, 0.5, −0.5)", "conduction_bottom_at": "zone-boundary point k = (0.5, 0.5, −0.5)", "valence_spin_splitting_meV": 0, "valence_spin_splitting_coefficient_α_eV_Å": 0, "conduction_spin_splitting_meV": 0, "conduction_spin_splitting_coefficient_α_eV_Å": 0}, "structure": {"cell": {"a": 5.426, "b": 5.597, "c": 9.377, "beta": 124.48}, "sites": [["Ca", "4e", 0.2317, 0.0582, 0.7482], ["Rh", "2a", 0, 0, 0], ["Sb", "2d", 0.5, 0, 0.5], ["O", "4e", 0.1517, 0.1952, 0.4496], ["O", "4e", 0.2524, 0.7076, 0.445], ["O", "4e", 0.3572, 0.0344, 0.2539]], "relaxed_in": "r²SCAN", "starting_structure": "a calculated one from the Alexandria database"}, "ground_state": {"method": "r²SCAN", "program": "dft", "energy_above_hull_meV_per_atom": 26, "magnetic_order": "none"}, "notes_on_the_results": {"notes": ["Without the coupling, neither edge is a threefold level that lies clear of the other bands, so no split-off energy is given."]}, "run_times": {"this_property": ["r²SCAN+SOC single point with band energies (20 atoms, 36 k-points, with a search for the band edges over many further k-points): 16 s on 16 vCPUs (AMD EPYC)."]}}